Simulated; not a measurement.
{"series": "Core levels after adsorption of Hacac on hydroxylated crystalline oxides", "what_changes": "the oxide", "about": "These values are gathered from the members' own records, and the series may have further members that aren't given here. A pair of members is compared in the methods that have both. The methods disagree on it if two put it in opposite orders, each by more than any stated margin, and it's otherwise too close to tell if one is within that margin. Signs are counted likewise. A percentage is null where the mean size is within the margin. Agreement between methods doesn't show that they're right.", "quantities": [{"quantity": "O 1s binding energy from the clean face's vacuum level, in eV", "methods_and_checks": ["Plane-wave PAW DFT in VASP 6.6.1, as the difference of total energies with and without a core hole, corrected on a surface for the hole's periodic images. Each functional takes the same structure, which r²SCAN+rVV10 in our DFT code relaxed, mostly from a learned potential's proposal. Each element's binding energies are tied to one measured line, so the functionals' agreement on their size shows little, and it's their changes between members that test them. The runs have a frozen core, and on our test molecules r²SCAN's 2p shifts of Al, Si, P and S were on average 6 to 7% larger than all-electron PySCF's, by up to 0.6 eV, and some metals' were off by as large a share or more. A small shift whose initial- and final-state parts nearly cancel can be off by a larger one. A member with unlike atoms of an element gives the sort that its note names. Unless the quantity names an element, that atom can be of another element from one member to the next, as the one that binds comes first. Outside metals each face has its own zero, its vacuum level, so a change of binding energy between faces includes that of their potentials, and spectra wouldn't show it as it stands. Members can differ in their site and coverage, and their own records have the known errors."], "members": [{"member": "hydroxylated α-Al₂O₃(0001), with 15.3 bridging OH per nm²", "note": "1s of O in Hacac (which has no bond to the surface), bonded to C; its own record has a doubt. Its energy was slow to settle, probably as electrons drifted into a level that the hole pulls down, so every functional's value may include some or all of that transfer.", "HSE06": 536.43, "PBEsol": 536.49}, {"member": "α-cristobalite SiO₂(101) with 4.9 single silanols per nm²", "note": "1s of O in Hacac (which has no bond to the surface), bonded to C; its sort is unchecked against measurements", "r²SCAN": 537.83, "HSE06": 537.79, "PBEsol": 537.91}, {"member": "hydroxylated anatase TiO₂(001), with 4.7 terminal OH per nm²", "note": "1s of O in Hacac, bonded to C, and to Ti of the surface", "r²SCAN": 537.58, "HSE06": 537.6, "PBEsol": 537.61}, {"member": "hydroxylated wurtzite ZnO(0001), with 5.6 bridging OH per nm²", "note": "1s of O in Hacac, bonded to H and C, and to Zn of the surface; its own record has a doubt", "r²SCAN": 535.53, "HSE06": 535.5, "PBEsol": 535.61}, {"member": "hydroxylated monoclinic ZrO₂(-111), with 4.5 bridging OH per nm²", "note": "1s of O in Hacac, bonded to C, and to Zr of the surface; its sort is unchecked against measurements", "r²SCAN": 535.94, "HSE06": 535.92, "PBEsol": 536.06}, {"member": "hydroxylated hexagonal La₂O₃(0001), with 10.0 OH per nm²", "note": "1s of O in Hacac, bonded to H and C, and to La of the surface; its own record has a doubt; its sort is unchecked against measurements. Its energy was slow to settle, as La₂O₃'s is without a hole too.", "r²SCAN": 535.63, "HSE06": 535.62, "PBEsol": 535.65}, {"member": "hydroxylated monoclinic HfO₂(-111), with 2.3 terminal OH and 2.3 bridging OH per nm²", "note": "1s of O in Hacac, bonded to H and C, and to Hf of the surface; its sort is unchecked against measurements", "r²SCAN": 537.41, "HSE06": 537.4, "PBEsol": 537.43}]}, {"quantity": "shift from free Hacac's O bonded to C, in eV", "methods_and_checks": ["Plane-wave PAW DFT in VASP 6.6.1, as the difference of total energies with and without a core hole, corrected on a surface for the hole's periodic images. Each functional takes the same structure, which r²SCAN+rVV10 in our DFT code relaxed, mostly from a learned potential's proposal. Each element's binding energies are tied to one measured line, so the functionals' agreement on their size shows little, and it's their changes between members that test them. The runs have a frozen core, and on our test molecules r²SCAN's 2p shifts of Al, Si, P and S were on average 6 to 7% larger than all-electron PySCF's, by up to 0.6 eV, and some metals' were off by as large a share or more. A small shift whose initial- and final-state parts nearly cancel can be off by a larger one. A member with unlike atoms of an element gives the sort that its note names. Unless the quantity names an element, that atom can be of another element from one member to the next, as the one that binds comes first. Outside metals each face has its own zero, its vacuum level, so a change of binding energy between faces includes that of their potentials, and spectra wouldn't show it as it stands. Members can differ in their site and coverage, and their own records have the known errors."], "members": [{"member": "hydroxylated α-Al₂O₃(0001), with 15.3 bridging OH per nm²", "note": "1s of O in Hacac (which has no bond to the surface), bonded to C; counted from free Hacac's O bonded to C; its own record has a doubt. Its energy was slow to settle, probably as electrons drifted into a level that the hole pulls down, so every functional's value may include some or all of that transfer.", "HSE06": -0.75, "PBEsol": -0.84}, {"member": "α-cristobalite SiO₂(101) with 4.9 single silanols per nm²", "note": "1s of O in Hacac (which has no bond to the surface), bonded to C; counted from free Hacac's O bonded to C; its sort is unchecked against measurements", "r²SCAN": 0.62, "HSE06": 0.61, "PBEsol": 0.58}, {"member": "hydroxylated anatase TiO₂(001), with 4.7 terminal OH per nm²", "note": "1s of O in Hacac, bonded to C, and to Ti of the surface; counted from free Hacac's O bonded to C", "r²SCAN": 0.37, "HSE06": 0.42, "PBEsol": 0.28}, {"member": "hydroxylated wurtzite ZnO(0001), with 5.6 bridging OH per nm²", "note": "1s of O in Hacac, bonded to C; counted from free Hacac's O bonded to C; its own record has a doubt", "r²SCAN": -2.6, "HSE06": -2.63, "PBEsol": -2.62}, {"member": "hydroxylated monoclinic ZrO₂(-111), with 4.5 bridging OH per nm²", "note": "1s of O in Hacac, bonded to C, and to Zr of the surface; counted from free Hacac's O bonded to C; its sort is unchecked against measurements"}, {"member": "hydroxylated hexagonal La₂O₃(0001), with 10.0 OH per nm²", "note": "1s of O in Hacac, bonded to C, and to La of the surface; counted from free Hacac's O bonded to C; its own record has a doubt; its sort is unchecked against measurements. Its energy was slow to settle, as La₂O₃'s is without a hole too.", "r²SCAN": -2.77, "HSE06": -2.83, "PBEsol": -2.77}, {"member": "hydroxylated monoclinic HfO₂(-111), with 2.3 terminal OH and 2.3 bridging OH per nm²", "note": "1s of O in Hacac, bonded to C, and to Hf of the surface; counted from free Hacac's O bonded to C; its sort is unchecked against measurements", "HSE06": -1.11, "PBEsol": -1.05}]}, {"quantity": "C 1s binding energy from the clean face's vacuum level, in eV", "methods_and_checks": ["Plane-wave PAW DFT in VASP 6.6.1, as the difference of total energies with and without a core hole, corrected on a surface for the hole's periodic images. Each functional takes the same structure, which r²SCAN+rVV10 in our DFT code relaxed, mostly from a learned potential's proposal. Each element's binding energies are tied to one measured line, so the functionals' agreement on their size shows little, and it's their changes between members that test them. The runs have a frozen core, and on our test molecules r²SCAN's 2p shifts of Al, Si, P and S were on average 6 to 7% larger than all-electron PySCF's, by up to 0.6 eV, and some metals' were off by as large a share or more. A small shift whose initial- and final-state parts nearly cancel can be off by a larger one. A member with unlike atoms of an element gives the sort that its note names. Unless the quantity names an element, that atom can be of another element from one member to the next, as the one that binds comes first. Outside metals each face has its own zero, its vacuum level, so a change of binding energy between faces includes that of their potentials, and spectra wouldn't show it as it stands. Members can differ in their site and coverage, and their own records have the known errors."], "members": [{"member": "hydroxylated α-Al₂O₃(0001), with 15.3 bridging OH per nm²", "note": "1s of C in Hacac (which has no bond to the surface), bonded to O and 2 C; its own record has a doubt. Its energy was slow to settle, probably as electrons drifted into a level that the hole pulls down, so every functional's value may include some or all of that transfer. Its values, but for PBEsol's, are from a second start, which stops sooner, with less transfer of electrons, and where a transfer is real the first may be the better.", "HSE06": 292.22, "PBEsol": 291.83}, {"member": "α-cristobalite SiO₂(101) with 4.9 single silanols per nm²", "note": "1s of C in Hacac (which has no bond to the surface), bonded to O and 2 C; its sort is unchecked against measurements", "r²SCAN": 293.19, "HSE06": 293.41, "PBEsol": 293.11}, {"member": "hydroxylated anatase TiO₂(001), with 4.7 terminal OH per nm²", "note": "1s of C in Hacac, bonded to O and 2 C; its own record has a doubt. Its energy was slow to settle, probably as electrons drifted into a level that the hole pulls down, so every functional's value may include some or all of that transfer.", "HSE06": 293.31, "PBEsol": 292.9}, {"member": "hydroxylated wurtzite ZnO(0001), with 5.6 bridging OH per nm²", "note": "1s of C in Hacac, bonded to H and 2 C, and to Zn of the surface; its own record has a doubt", "r²SCAN": 287.24, "HSE06": 287.26, "PBEsol": 287.4}, {"member": "hydroxylated monoclinic ZrO₂(-111), with 4.5 bridging OH per nm²", "note": "1s of C in Hacac, bonded to O and 2 C, and to O of the surface; its sort is unchecked against measurements", "r²SCAN": 292.89, "HSE06": 293.06, "PBEsol": 292.87}, {"member": "hydroxylated hexagonal La₂O₃(0001), with 10.0 OH per nm²", "note": "1s of C in Hacac, bonded to O and 2 C, and to O of the surface; its own record has a doubt; its sort is unchecked against measurements. Its energy was slow to settle, as La₂O₃'s is without a hole too.", "r²SCAN": 291.26, "HSE06": 291.38, "PBEsol": 291.26}, {"member": "hydroxylated monoclinic HfO₂(-111), with 2.3 terminal OH and 2.3 bridging OH per nm²", "note": "1s of C in Hacac, bonded to O and 2 C, and to O of the surface; its sort is unchecked against measurements", "r²SCAN": 292.81, "HSE06": 292.96, "PBEsol": 292.82}]}, {"quantity": "shift from free Hacac's C bonded to O and 2 C, in eV", "methods_and_checks": ["Plane-wave PAW DFT in VASP 6.6.1, as the difference of total energies with and without a core hole, corrected on a surface for the hole's periodic images. Each functional takes the same structure, which r²SCAN+rVV10 in our DFT code relaxed, mostly from a learned potential's proposal. Each element's binding energies are tied to one measured line, so the functionals' agreement on their size shows little, and it's their changes between members that test them. The runs have a frozen core, and on our test molecules r²SCAN's 2p shifts of Al, Si, P and S were on average 6 to 7% larger than all-electron PySCF's, by up to 0.6 eV, and some metals' were off by as large a share or more. A small shift whose initial- and final-state parts nearly cancel can be off by a larger one. A member with unlike atoms of an element gives the sort that its note names. Unless the quantity names an element, that atom can be of another element from one member to the next, as the one that binds comes first. Outside metals each face has its own zero, its vacuum level, so a change of binding energy between faces includes that of their potentials, and spectra wouldn't show it as it stands. Members can differ in their site and coverage, and their own records have the known errors."], "members": [{"member": "hydroxylated α-Al₂O₃(0001), with 15.3 bridging OH per nm²", "note": "1s of C in Hacac (which has no bond to the surface), bonded to O and 2 C; counted from free Hacac's C bonded to O and 2 C (the mean of 2 such atoms, at 292.87 eV in r²SCAN); its own record has a doubt. Its energy was slow to settle, probably as electrons drifted into a level that the hole pulls down, so every functional's value may include some or all of that transfer. Its values, but for PBEsol's, are from a second start, which stops sooner, with less transfer of electrons, and where a transfer is real the first may be the better.", "HSE06": -0.83, "PBEsol": -1.02}, {"member": "α-cristobalite SiO₂(101) with 4.9 single silanols per nm²", "note": "1s of C in Hacac (which has no bond to the surface), bonded to O and 2 C; counted from free Hacac's C bonded to O and 2 C (the mean of 2 such atoms, at 292.87 eV in r²SCAN); its sort is unchecked against measurements", "r²SCAN": 0.32, "HSE06": 0.36, "PBEsol": 0.26}, {"member": "hydroxylated anatase TiO₂(001), with 4.7 terminal OH per nm²", "note": "1s of C in Hacac, bonded to O and 2 C; counted from free Hacac's C bonded to O and 2 C (the mean of 2 such atoms, at 292.87 eV in r²SCAN); its own record has a doubt. Its energy was slow to settle, probably as electrons drifted into a level that the hole pulls down, so every functional's value may include some or all of that transfer.", "HSE06": 0.26, "PBEsol": 0.04}, {"member": "hydroxylated wurtzite ZnO(0001), with 5.6 bridging OH per nm²", "note": "1s of C in Hacac, bonded to O and 2 C, and to O of the surface; counted from free Hacac's C bonded to O and 2 C (the one at 292.87 eV in r²SCAN, 1.31, 1.38 and 1.49 Å from its heavy neighbours); its own record has a doubt", "r²SCAN": -1.84, "HSE06": -1.87, "PBEsol": -1.81}, {"member": "hydroxylated monoclinic ZrO₂(-111), with 4.5 bridging OH per nm²", "note": "1s of C in Hacac, bonded to O and 2 C, and to O of the surface; counted from free Hacac's C bonded to O and 2 C (the one at 292.87 eV in r²SCAN, 1.25, 1.43 and 1.50 Å from its heavy neighbours); its sort is unchecked against measurements", "HSE06": -0.01, "PBEsol": 0.03}, {"member": "hydroxylated hexagonal La₂O₃(0001), with 10.0 OH per nm²", "note": "1s of C in Hacac, bonded to O and 2 C, and to O of the surface; counted from free Hacac's C bonded to O and 2 C (the one at 292.87 eV in r²SCAN, 1.31, 1.38 and 1.49 Å from its heavy neighbours); its own record has a doubt; its sort is unchecked against measurements. Its energy was slow to settle, as La₂O₃'s is without a hole too.", "r²SCAN": -1.61, "HSE06": -1.63, "PBEsol": -1.6}, {"member": "hydroxylated monoclinic HfO₂(-111), with 2.3 terminal OH and 2.3 bridging OH per nm²", "note": "1s of C in Hacac, bonded to O and 2 C, and to O of the surface; counted from free Hacac's C bonded to O and 2 C (the one at 292.87 eV in r²SCAN, 1.31, 1.38 and 1.49 Å from its heavy neighbours); its sort is unchecked against measurements", "r²SCAN": -0.06, "HSE06": -0.05, "PBEsol": -0.05}]}, {"quantity": "shift from free Hacac's O bonded to H and C, in eV", "methods_and_checks": ["Plane-wave PAW DFT in VASP 6.6.1, as the difference of total energies with and without a core hole, corrected on a surface for the hole's periodic images. Each functional takes the same structure, which r²SCAN+rVV10 in our DFT code relaxed, mostly from a learned potential's proposal. Each element's binding energies are tied to one measured line, so the functionals' agreement on their size shows little, and it's their changes between members that test them. The runs have a frozen core, and on our test molecules r²SCAN's 2p shifts of Al, Si, P and S were on average 6 to 7% larger than all-electron PySCF's, by up to 0.6 eV, and some metals' were off by as large a share or more. A small shift whose initial- and final-state parts nearly cancel can be off by a larger one. A member with unlike atoms of an element gives the sort that its note names. Unless the quantity names an element, that atom can be of another element from one member to the next, as the one that binds comes first. Outside metals each face has its own zero, its vacuum level, so a change of binding energy between faces includes that of their potentials, and spectra wouldn't show it as it stands. Members can differ in their site and coverage, and their own records have the known errors."], "members": [{"member": "hydroxylated α-Al₂O₃(0001), with 15.3 bridging OH per nm²", "note": "1s of O in Hacac (which has no bond to the surface), bonded to H and C; counted from free Hacac's O bonded to H and C", "r²SCAN": -0.7, "HSE06": -0.69, "PBEsol": -0.74}, {"member": "α-cristobalite SiO₂(101) with 4.9 single silanols per nm²", "note": "1s of O in Hacac (which has no bond to the surface), bonded to H and C; counted from free Hacac's O bonded to H and C; its sort is unchecked against measurements", "r²SCAN": 0.54, "HSE06": 0.54, "PBEsol": 0.51}, {"member": "hydroxylated anatase TiO₂(001), with 4.7 terminal OH per nm²", "note": "1s of O in Hacac, bonded to H and C; counted from free Hacac's O bonded to H and C", "r²SCAN": 0.35, "HSE06": 0.4, "PBEsol": 0.26}, {"member": "hydroxylated wurtzite ZnO(0001), with 5.6 bridging OH per nm²", "note": "1s of O in Hacac, bonded to H and C, and to Zn of the surface; counted from free Hacac's O bonded to H and C; its own record has a doubt", "r²SCAN": -3.16, "HSE06": -3.16, "PBEsol": -3.11}, {"member": "hydroxylated monoclinic ZrO₂(-111), with 4.5 bridging OH per nm²", "note": "1s of O in Hacac, bonded to H and C, and to Zr of the surface; counted from free Hacac's O bonded to H and C; its sort is unchecked against measurements", "r²SCAN": -1.0, "HSE06": -1.0, "PBEsol": -1.04}, {"member": "hydroxylated hexagonal La₂O₃(0001), with 10.0 OH per nm²", "note": "1s of O in Hacac, bonded to H and C, and to La of the surface; counted from free Hacac's O bonded to H and C; its own record has a doubt; its sort is unchecked against measurements. Its energy was slow to settle, as La₂O₃'s is without a hole too.", "r²SCAN": -3.06, "HSE06": -3.04, "PBEsol": -3.07}, {"member": "hydroxylated monoclinic HfO₂(-111), with 2.3 terminal OH and 2.3 bridging OH per nm²", "note": "1s of O in Hacac, bonded to H and C, and to Hf of the surface; counted from free Hacac's O bonded to H and C; its sort is unchecked against measurements", "r²SCAN": -1.28, "HSE06": -1.26, "PBEsol": -1.29}], "agreement": {"margin": 0.1, "all methods": {"on_each_member's_sign": {"agree": 7, "disagree": 0}, "on_each_pair's_order": {"agree": 20, "disagree": 0, "too_close_to_tell": 1}}, "HSE06 against r²SCAN": {"on_each_member's_sign": {"agree": 7, "disagree": 0}, "on_each_pair's_order": {"agree": 20, "disagree": 0, "too_close_to_tell": 1}, "mean_difference": 0.0143, "mean_absolute_difference_as_percent_of_the_mean_size": 1.0, "mean_absolute_difference_in_changes_between_members_as_percent_of_their_mean_size": 1.1}, "PBEsol against r²SCAN": {"on_each_member's_sign": {"agree": 7, "disagree": 0}, "on_each_pair's_order": {"agree": 20, "disagree": 0, "too_close_to_tell": 1}, "mean_difference": -0.0243, "mean_absolute_difference_as_percent_of_the_mean_size": 2.7, "mean_absolute_difference_in_changes_between_members_as_percent_of_their_mean_size": 2.8}}}, {"quantity": "shift from free Hacac's C bonded to 3 H and C, in eV", "methods_and_checks": ["Plane-wave PAW DFT in VASP 6.6.1, as the difference of total energies with and without a core hole, corrected on a surface for the hole's periodic images. Each functional takes the same structure, which r²SCAN+rVV10 in our DFT code relaxed, mostly from a learned potential's proposal. Each element's binding energies are tied to one measured line, so the functionals' agreement on their size shows little, and it's their changes between members that test them. The runs have a frozen core, and on our test molecules r²SCAN's 2p shifts of Al, Si, P and S were on average 6 to 7% larger than all-electron PySCF's, by up to 0.6 eV, and some metals' were off by as large a share or more. A small shift whose initial- and final-state parts nearly cancel can be off by a larger one. A member with unlike atoms of an element gives the sort that its note names. Unless the quantity names an element, that atom can be of another element from one member to the next, as the one that binds comes first. Outside metals each face has its own zero, its vacuum level, so a change of binding energy between faces includes that of their potentials, and spectra wouldn't show it as it stands. Members can differ in their site and coverage, and their own records have the known errors."], "members": [{"member": "hydroxylated α-Al₂O₃(0001), with 15.3 bridging OH per nm²", "note": "1s of C in Hacac (which has no bond to the surface), bonded to 3 H and C; counted from free Hacac's C bonded to 3 H and C (the one at 290.88 eV in r²SCAN, 1.50 Å from its heavy neighbour). Of its like atoms that share a line, only the one with the hole gives the shift. They differ in the gas, so a step to another member can include a change of atom.", "r²SCAN": -1.08, "HSE06": -1.07, "PBEsol": -1.13}, {"member": "α-cristobalite SiO₂(101) with 4.9 single silanols per nm²", "note": "1s of C in Hacac (which has no bond to the surface), bonded to 3 H and C; counted from free Hacac's C bonded to 3 H and C (the one at 290.88 eV in r²SCAN, 1.50 Å from its heavy neighbour); its sort is unchecked against measurements. Of its like atoms that share a line, only the one with the hole gives the shift. They differ in the gas, so a step to another member can include a change of atom.", "HSE06": -0.03, "PBEsol": -0.08}, {"member": "hydroxylated anatase TiO₂(001), with 4.7 terminal OH per nm²", "note": "1s of C in Hacac, bonded to 3 H and C; the mean of 1 at -0.43 and 1 at -0.03 in r²SCAN; counted from free Hacac's C bonded to 3 H and C (the one at 290.88 eV in r²SCAN, 1.50 Å from its heavy neighbour) and free Hacac's C bonded to 3 H and C (the one at 291.21 eV in r²SCAN, 1.49 Å from its heavy neighbour)", "r²SCAN": -0.23, "HSE06": -0.2, "PBEsol": -0.31}, {"member": "hydroxylated wurtzite ZnO(0001), with 5.6 bridging OH per nm²", "note": "1s of C in Hacac, bonded to 3 H and C; the mean of 1 at -3.13 and 1 at -2.44 in r²SCAN; counted from free Hacac's C bonded to 3 H and C (the one at 291.21 eV in r²SCAN, 1.49 Å from its heavy neighbour) and free Hacac's C bonded to 3 H and C (the one at 290.88 eV in r²SCAN, 1.50 Å from its heavy neighbour); its own record has a doubt", "r²SCAN": -2.79, "HSE06": -2.81, "PBEsol": -2.78}, {"member": "hydroxylated monoclinic ZrO₂(-111), with 4.5 bridging OH per nm²", "note": "1s of C in Hacac, bonded to 3 H and C; counted from free Hacac's C bonded to 3 H and C (the one at 290.88 eV in r²SCAN, 1.50 Å from its heavy neighbour); its sort is unchecked against measurements. Of its like atoms that share a line, only the one with the hole gives the shift. They differ in the gas, so a step to another member can include a change of atom.", "r²SCAN": -1.13, "HSE06": -1.15, "PBEsol": -1.14}, {"member": "hydroxylated hexagonal La₂O₃(0001), with 10.0 OH per nm²", "note": "1s of C in Hacac, bonded to 3 H and C; counted from free Hacac's C bonded to 3 H and C (the one at 291.21 eV in r²SCAN, 1.49 Å from its heavy neighbour); its own record has a doubt; its sort is unchecked against measurements. Its energy was slow to settle, as La₂O₃'s is without a hole too. Of its like atoms that share a line, only the one with the hole gives the shift. They differ in the gas, so a step to another member can include a change of atom.", "r²SCAN": -2.58, "HSE06": -2.57, "PBEsol": -2.58}, {"member": "hydroxylated monoclinic HfO₂(-111), with 2.3 terminal OH and 2.3 bridging OH per nm²", "note": "1s of C in Hacac, bonded to 3 H and C; counted from free Hacac's C bonded to 3 H and C (the one at 291.21 eV in r²SCAN, 1.49 Å from its heavy neighbour); its sort is unchecked against measurements. Of its like atoms that share a line, only the one with the hole gives the shift. They differ in the gas, so a step to another member can include a change of atom.", "r²SCAN": -1.56, "HSE06": -1.57, "PBEsol": -1.55}]}, {"quantity": "shift from free Hacac's C bonded to H and 2 C, in eV", "methods_and_checks": ["Plane-wave PAW DFT in VASP 6.6.1, as the difference of total energies with and without a core hole, corrected on a surface for the hole's periodic images. Each functional takes the same structure, which r²SCAN+rVV10 in our DFT code relaxed, mostly from a learned potential's proposal. Each element's binding energies are tied to one measured line, so the functionals' agreement on their size shows little, and it's their changes between members that test them. The runs have a frozen core, and on our test molecules r²SCAN's 2p shifts of Al, Si, P and S were on average 6 to 7% larger than all-electron PySCF's, by up to 0.6 eV, and some metals' were off by as large a share or more. A small shift whose initial- and final-state parts nearly cancel can be off by a larger one. A member with unlike atoms of an element gives the sort that its note names. Unless the quantity names an element, that atom can be of another element from one member to the next, as the one that binds comes first. Outside metals each face has its own zero, its vacuum level, so a change of binding energy between faces includes that of their potentials, and spectra wouldn't show it as it stands. Members can differ in their site and coverage, and their own records have the known errors."], "members": [{"member": "hydroxylated α-Al₂O₃(0001), with 15.3 bridging OH per nm²", "note": "1s of C in Hacac (which has no bond to the surface), bonded to H and 2 C; counted from free Hacac's C bonded to H and 2 C", "r²SCAN": -0.8, "PBEsol": -0.85}, {"member": "α-cristobalite SiO₂(101) with 4.9 single silanols per nm²", "note": "1s of C in Hacac (which has no bond to the surface), bonded to H and 2 C; counted from free Hacac's C bonded to H and 2 C; its sort is unchecked against measurements", "r²SCAN": 0.18, "HSE06": 0.18, "PBEsol": 0.14}, {"member": "hydroxylated anatase TiO₂(001), with 4.7 terminal OH per nm²", "note": "1s of C in Hacac, bonded to H and 2 C; counted from free Hacac's C bonded to H and 2 C", "r²SCAN": 0.19, "HSE06": 0.24, "PBEsol": 0.11}, {"member": "hydroxylated wurtzite ZnO(0001), with 5.6 bridging OH per nm²", "note": "1s of C in Hacac, bonded to H and 2 C, and to Zn of the surface; counted from free Hacac's C bonded to H and 2 C; its own record has a doubt", "r²SCAN": -2.9, "HSE06": -2.9, "PBEsol": -2.84}, {"member": "hydroxylated monoclinic ZrO₂(-111), with 4.5 bridging OH per nm²", "note": "1s of C in Hacac, bonded to H and 2 C; counted from free Hacac's C bonded to H and 2 C; its sort is unchecked against measurements", "r²SCAN": -0.94, "HSE06": -0.87, "PBEsol": -0.95}, {"member": "hydroxylated hexagonal La₂O₃(0001), with 10.0 OH per nm²", "note": "1s of C in Hacac, bonded to H and 2 C, and to La of the surface; counted from free Hacac's C bonded to H and 2 C; its own record has a doubt; its sort is unchecked against measurements. Its energy was slow to settle, as La₂O₃'s is without a hole too.", "r²SCAN": -2.8, "HSE06": -2.78, "PBEsol": -2.77}, {"member": "hydroxylated monoclinic HfO₂(-111), with 2.3 terminal OH and 2.3 bridging OH per nm²", "note": "1s of C in Hacac, bonded to H and 2 C; counted from free Hacac's C bonded to H and 2 C; its sort is unchecked against measurements", "r²SCAN": -1.33, "HSE06": -1.3, "PBEsol": -1.29}]}, {"quantity": "shift from the substrate's own line, of a surface atom that the species has changed, in eV", "methods_and_checks": ["Plane-wave PAW DFT in VASP 6.6.1, as the difference of total energies with and without a core hole, corrected on a surface for the hole's periodic images. Each functional takes the same structure, which r²SCAN+rVV10 in our DFT code relaxed, mostly from a learned potential's proposal. Each element's binding energies are tied to one measured line, so the functionals' agreement on their size shows little, and it's their changes between members that test them. The runs have a frozen core, and on our test molecules r²SCAN's 2p shifts of Al, Si, P and S were on average 6 to 7% larger than all-electron PySCF's, by up to 0.6 eV, and some metals' were off by as large a share or more. A small shift whose initial- and final-state parts nearly cancel can be off by a larger one. A member with unlike atoms of an element gives the sort that its note names. Unless the quantity names an element, that atom can be of another element from one member to the next, as the one that binds comes first. Outside metals each face has its own zero, its vacuum level, so a change of binding energy between faces includes that of their potentials, and spectra wouldn't show it as it stands. Members can differ in their site and coverage, and their own records have the known errors."], "members": [{"member": "hydroxylated anatase TiO₂(001), with 4.7 terminal OH per nm²", "note": "2p3/2 of surface Ti bonded to 5 O, and to O of the species; its own record has a doubt. Its energy was slow to settle, probably as electrons drifted into a level that the hole pulls down, so every functional's value may include some or all of that transfer.", "HSE06": 0.0, "PBEsol": 0.05}, {"member": "hydroxylated wurtzite ZnO(0001), with 5.6 bridging OH per nm²", "note": "2p3/2 of surface Zn bonded to 3 O, and to O of the species; its own record has a doubt. Its polar slab has a field that, by a PBEsol test of one ending, lowers the top's lines against the substrate's own by roughly 0.2 eV, which can be most of a shift.", "r²SCAN": 0.4, "HSE06": 0.45, "PBEsol": 0.35}, {"member": "hydroxylated monoclinic ZrO₂(-111), with 4.5 bridging OH per nm²", "note": "3d5/2 of surface Zr bonded to 6 O, and to O of the species; its sort is unchecked against measurements", "r²SCAN": -0.24, "HSE06": -0.24, "PBEsol": -0.21}, {"member": "hydroxylated hexagonal La₂O₃(0001), with 10.0 OH per nm²", "note": "1s of surface O bonded to 3 La, and to C of the species; its own record has a doubt; its sort is unchecked against measurements. Its energy was slow to settle, as La₂O₃'s is without a hole too.", "r²SCAN": 1.86, "HSE06": 1.91, "PBEsol": 1.74}, {"member": "hydroxylated monoclinic HfO₂(-111), with 2.3 terminal OH and 2.3 bridging OH per nm²", "note": "4f7/2 of surface Hf bonded to 6 O, and to O of the species; its sort is unchecked against measurements", "r²SCAN": 0.03, "HSE06": 0.04, "PBEsol": 0.03}]}]}